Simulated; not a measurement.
{"formula": "K2Mo2O7", "space_group": "P-1", "property": "relaxed structure and ground state", "method": {"name": "PBE", "program": "dft", "in_general": "The crystal is relaxed with density functional theory in a plane-wave PAW code, using PBE, a GGA functional, with spin. DFT starts from a learned potential's guess (PET-MAD or PET-OMat) where that lies near the starting structure, and from the starting structure too where the guess goes far. A few collinear magnetic orders are tried wherever a moment survives, and the relaxation keeps the starting symmetry unless such an order lowers it. All this is at 0 K, for perfectly ordered crystals, without zero-point energy, spin–orbit coupling, a Hubbard U or long-range dispersion forces."}, "structure": {"cell": {"a": 7.097, "b": 7.394, "c": 7.732, "alpha": 81.11, "beta": 69.51, "gamma": 86.05}, "sites": [["K", "2i", 0.1957, 0.3385, 0.3368], ["K", "2i", 0.2519, 0.8791, 0.0625], ["Mo", "2i", 0.2645, 0.4071, 0.7969], ["Mo", "2i", 0.3285, 0.8496, 0.5534], ["O", "2i", -0.0052, 0.5966, 0.1606], ["O", "2i", 0.1297, 0.9538, 0.713], ["O", "2i", 0.2083, 0.7158, 0.456], ["O", "2i", 0.33, 0.2698, 0.975], ["O", "2i", 0.3543, 0.6431, 0.7628], ["O", "2i", 0.3863, 0.3116, 0.5888], ["O", "2i", 0.4361, 0.0342, 0.3636]], "relaxed_in": "PBE", "starting_structure": "a measured one from the Crystallography Open Database", "before_relaxation": {"space_group": "P-1", "cell": {"a": 6.95, "b": 7.24, "c": 7.51, "alpha": 82.5, "beta": 68, "gamma": 88}, "sites": [["K", "2i", 0.191, 0.3342, 0.3467], ["K", "2i", 0.2627, 0.8816, 0.0627], ["Mo", "2i", 0.255, 0.4122, 0.8045], ["Mo", "2i", 0.328, 0.8496, 0.5528], ["O", "2i", 0.0159, 0.5869, 0.1488], ["O", "2i", 0.1211, 0.9584, 0.7163], ["O", "2i", 0.211, 0.7072, 0.4487], ["O", "2i", 0.3221, 0.2749, 0.9817], ["O", "2i", 0.3384, 0.6463, 0.7686], ["O", "2i", 0.3829, 0.3165, 0.5852], ["O", "2i", 0.4449, 0.0365, 0.355]]}}, "values": {"volume_Å3_per_atom": 17.07, "density_g_per_cm3": 3.38, "formation_energy_eV_per_atom": -2.105, "band_gap_eV": 3.45, "least_direct_gap_eV": 3.46, "magnetic_order": "none"}, "measured": ["Measured at an unlisted temperature: a = 6.950 Å, b = 7.240 Å, c = 7.510 Å, α = 82.50°, β = 68.00° and γ = 88.00° (Kristallografiya 16, 742, 1971; COD 1530332). The relaxed volume is 8.1% larger. In the measured cell, the relaxed fractional coordinates put every atom within 0.16 Å of its measured place."], "notes_on_the_results": {"notes": ["Relaxed K₂Mo₂O₇: space group P-1, 22 atoms in the primitive cell, 17.07 Å³ per atom, 3.38 g/cm³", "Neighbours: K1 has 8 O at 2.71 to 3.42 Å [2 more O at 3.67 to 3.74 Å]. K2 has 9 O at 2.71 to 3.41 Å. Mo1 has 4 O at 1.75 to 1.85 Å [MoO₄ tetrahedron]. Mo2 has 6 O (3 at 1.74 to 1.83 and 3 at 2.10 to 2.29 Å) [MoO₆ octahedron, uneven bonds, angles 75 to 104°]. O1 has 1 Mo at 1.75 Å and 2 K at 2.71 and 2.78 Å. O2 and O3 have 1 Mo at 1.74 to 1.75 Å and 3 K at 2.77 to 3.42 Å. O4 has 1 Mo at 1.76 Å and 3 K (1 at 2.74, 1 at 2.91 and 1 at 3.02 Å). O5 has 2 Mo at 1.85 and 2.10 Å (124° apart) and 2 K at 2.97 and 3.02 Å. O6 has 2 Mo at 1.77 and 2.29 Å (141° apart) and 1 K at 2.71 Å. O7 has 2 Mo at 1.83 and 2.25 Å (104° apart) and 3 K (1 at 2.76, 1 at 3.26 and 1 at 3.41 Å). The shortest Mo–Mo distance is 3.21 Å, K–K 3.80 Å and K–Mo 3.82 Å.", "Formation energy: −2.105 eV per atom, from bcc K (space group Im-3m), bcc Mo (space group Im-3m) and O₂ molecules.", "Magnetism: no moments survive from a start with parallel spins.", "Band gap (PBE): 3.45 eV, indirect, from a point near k = (0.02, 0.36, 0.09) to a point near k = (0.53, 0.44, 0.47). The least direct gap is 3.46 eV, at a point near k = (0.3, 0.5, 0.37). Here k is in the reciprocal axes of the conventional cell."]}, "run_times": {"this_calculation": ["The learned potential PET-MAD, first guess at the structure, which DFT may not use (22 atoms): 13 s on 4 vCPUs (Intel Xeon).", "PBE single point, 2 runs (22 atoms): 8 s (36 k-points, spin-polarised) and 9 s (120 k-points) on 16 vCPUs.", "PBE relaxation (22 atoms, 36 k-points, 10 steps): 20 s on 16 vCPUs (Intel Xeon).", "PBE single point with band energies, 2 runs (22 atoms, 36 k-points): 6 s (bands at 53 k-points) and 11 s (bands at 126 k-points) on 16 vCPUs (AMD EPYC).", "Together these used 15 vCPU-minutes."]}}